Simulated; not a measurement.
{"formula": "CaSiO3", "space_group": "P-1", "property": "infrared spectrum", "method": {"name": "r²SCAN, from the harmonic vibrations at Γ and the Born charges", "program": "dft", "known_error": "In our tests of r²SCAN on 200 measured infrared and Raman lines of 41 crystals, half of the frequencies were within 1.6% and nine in ten within 7%, soft ones worst, but no intensity was compared with a measurement."}, "notes": ["By symmetry, the optical modes are 45Ag, seen in Raman spectra alone; and 42Au, seen in infrared spectra alone.", "The lines are at their harmonic, transverse frequencies. Stability away from Γ wasn't calculated. Only some are described one by one, mostly the strongest. Intensities are areas, averaged over directions and for a mole of the formula as it's written. A relative one has the largest as 100, and is null where symmetry forbids the line. Only the main shares of the kinetic energy are given. A line with no motion named may still stretch bonds.", "The remaining notes are on the crystal's structure and ground state.", "The gap in r²SCAN is typically 20 to 30% too narrow, by our tests."], "caution": "Some of these results are doubtful; see the notes after them.", "structure": {"cell": {"a": 7.075, "b": 7.319, "c": 7.926, "alpha": 103.42, "beta": 95.33, "gamma": 90.06}, "sites": [["Ca", "2i", 0.029, 0.2509, 0.0054], ["Ca", "2i", 0.2601, 0.9235, 0.6994], ["Ca", "2i", 0.2633, 0.4295, 0.7041], ["Si", "2i", 0.2302, 0.5461, 0.3152], ["Si", "2i", 0.2307, 0.112, 0.315], ["Si", "2i", 0.4434, 0.7764, 0.1032], ["O", "2i", 0.0346, 0.5634, 0.1983], ["O", "2i", 0.0357, 0.036, 0.1963], ["O", "2i", 0.2346, 0.1269, 0.5184], ["O", "2i", 0.2358, 0.6326, 0.5199], ["O", "2i", 0.2724, 0.3207, 0.2798], ["O", "2i", 0.2998, 0.7312, 0.9289], ["O", "2i", 0.3299, 0.2265, 0.902], ["O", "2i", 0.4063, 0.6292, 0.2296], ["O", "2i", 0.4074, 0.9877, 0.2276]], "relaxed_in": "r²SCAN", "starting_structure": "a measured one from the Crystallography Open Database"}, "values": {"infrared_active_lines": 42, "strongest_line_cm-1": 954, "its_intensity_km_per_mol": 365, "total_intensity_km_per_mol": 3427, "highest_polar_longitudinal_frequency_cm-1": 1135, "lines": [{"frequency_cm-1": 81, "symmetry": "Ag", "relative_intensity": null, "raman_active": true, "kinetic_energy": "Ca 41%, O 38%, Si 21%"}, {"frequency_cm-1": 448, "symmetry": "Au", "relative_intensity": 54, "raman_active": false, "kinetic_energy": "O 71%, Si 27%"}, {"frequency_cm-1": 456, "symmetry": "Au", "relative_intensity": 42, "raman_active": false, "kinetic_energy": "O 69%, Si 30%"}, {"frequency_cm-1": 892, "symmetry": "Au", "relative_intensity": 85, "raman_active": false, "kinetic_energy": "O 71%, Si 29%", "motion": "stretches Si–O"}, {"frequency_cm-1": 935, "symmetry": "Au", "relative_intensity": 99, "raman_active": false, "kinetic_energy": "O 79%, Si 21%", "motion": "stretches Si–O"}, {"frequency_cm-1": 954, "symmetry": "Au", "relative_intensity": 100, "raman_active": false, "kinetic_energy": "O 65%, Si 35%", "motion": "stretches Si–O"}, {"frequency_cm-1": 1007, "symmetry": "Au", "relative_intensity": 80, "raman_active": false, "kinetic_energy": "O 60%, Si 39%", "motion": "stretches Si–O"}, {"frequency_cm-1": 1025, "symmetry": "Au", "relative_intensity": 47, "raman_active": false, "kinetic_energy": "O 69%, Si 30%", "motion": "stretches Si–O"}, {"frequency_cm-1": 1070, "symmetry": "Au", "relative_intensity": 52, "raman_active": false, "kinetic_energy": "O 65%, Si 35%", "motion": "stretches Si–O"}, {"frequency_cm-1": 1070, "symmetry": "Ag", "relative_intensity": null, "raman_active": true, "kinetic_energy": "O 84%, Si 15%", "motion": "stretches Si–O"}], "all_absorbing_lines_cm-1": [108, 135, 145, 155, 166, 182, 209, 212, 224, 237, 250, 266, 274, 277, 289, 300, 303, 327, 330, 342, 390, 391, 405, 441, 448, 456, 470, 502, 507, 556, 637, 682, 688, 892, 901, 935, 954, 1007, 1012, 1025, 1067, 1070], "their_relative_intensities": [0, 4, 8, 1, 1, 4, 4, 3, 18, 22, 14, 8, 6, 16, 26, 9, 24, 1, 2, 0, 10, 5, 9, 32, 54, 42, 22, 4, 5, 12, 17, 5, 2, 85, 36, 99, 100, 80, 21, 47, 31, 52]}, "ground_state": {"method": "r²SCAN", "program": "dft", "energy_above_hull_meV_per_atom": 0, "magnetic_order": "none"}, "notes_on_the_results": {"notes": ["The second strongest line, at 935 cm⁻¹, is 99% as strong as the strongest, so a small error could make them change places.", "The Born charges, as means over directions and each element's atoms, are 2.36 for Ca, 3.12 for Si and −1.83 for O."]}, "run_times": {"this_property": ["r²SCAN DFPT Γ-point phonons, permittivity and Born charges with their ground state (30 atoms, 24 k-points): 48 min on 16 vCPUs (Intel Xeon)."]}}